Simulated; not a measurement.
{"formula": "C14H16N2O6", "space_group": "P2_1/c", "property": "relaxed structure and formation energy", "method": {"name": "r²SCAN+rVV10", "program": "dft", "known_error": "On molecular and organic crystals with hydrogen in our tests, none with a Hubbard U, it put 14 formation energies 0.1 eV per atom below their measured enthalpies, and made volumes 5% too small, on average. Its competing phases and elements may have used any of our builds. Put on one zero, their energies agreed within 0.13 meV per atom in nine of ten, but about one magnetic run in fifty ended in another state."}, "notes": ["The hull is built from a list of measured and predicted phases of these elements, in the same method. Most of those were relaxed by a learned potential and then loosely by DFT, which in a few left the potential's cell as it was.", "The formation energy leaves out zero-point energy, which matters with so much hydrogen, and in our tests those of compounds rich in N–H bonds lay 0.06 to 0.19 eV per atom below their measured enthalpies.", "The cohesive energy is relative to free atoms, and not to free molecules.", "An organic compound can lie far above the hull and still keep, since its bonds change only over high barriers.", "The groups are judged by their atoms' distances, and leave out bonds to metals.", "A label such as C1 counts that element's sites, in the structure's order.", "The formation energy is relative to graphite, H₂ molecules, O₂ molecules and N₂ molecules.", "Our list of phases has no other structure of this formula, so none was compared.", "In a crystal of molecules, the gap in r²SCAN+rVV10 was typically 35 to 45% narrower than by G₀W₀ in our tests."], "caution": "Some of these results are doubtful; see the notes after them.", "values": {"formation_energy_eV_per_atom": -0.376, "energy_above_hull_meV_per_atom": 193, "cohesive_energy_eV_per_atom": 4.9, "band_gap_eV": 3.14, "gap_is_direct": false, "least_direct_gap_eV": 3.21, "density_g_per_cm3": 1.53, "volume_Å3_per_atom": 8.83, "magnetic_order": "none", "covalent_groups_of_non_metals_per_formula_unit": {"C14H16N2O6": 1}, "dimensions_of_bonding": 0, "is_polar": false, "nearest_neighbours_Å": {"H–N": 1.02, "C–H": 1.08, "C–O": 1.21, "C–C": 1.39}, "neighbours": {"C1 and C2": "1 H at 1.08 Å and 2 C at 1.39 to 1.40 Å (C–C–C 120 to 121°)", "C3": "3 C (1 at 1.39, 1 at 1.40 and 1 at 1.49 Å)", "C4": "1 O at 1.24 Å, 1 N at 1.34 Å and 1 C at 1.49 Å", "C5": "2 H at 1.09 Å (108° apart), 1 N at 1.45 Å and 1 C at 1.52 Å (N–C–C 112°)", "C6": "2 O at 1.21 and 1.33 Å (125° apart) and 1 C at 1.52 Å", "C7": "3 H at 1.09 Å and 1 O at 1.44 Å", "H1, H2, H4, H5, H6, H7 and H8": "1 C at 1.08 to 1.09 Å", "H3": "1 N at 1.02 Å, facing 1 O at 1.86 Å (N–H···O 154°)", "O1 and O2": "1 C at 1.21 to 1.24 Å", "O3": "2 C at 1.33 and 1.44 Å (115° apart)", "N": "1 H at 1.02 Å and 2 C at 1.34 and 1.45 Å (C–N–C 120°)"}, "lowest_mixture_of_other_formulas": [{"formula": "C", "share_of_atoms": 0.355}, {"formula": "H2O", "space_group": "R-3", "share_of_atoms": 0.237, "formation_energy_eV_per_atom": -1.067, "structure_is_from": "the Materials Project"}, {"formula": "(NH4)2CO3·H2O", "space_group": "Pnma", "share_of_atoms": 0.224, "formation_energy_eV_per_atom": -0.855, "structure_is_from": "OQMD"}, {"formula": "NH3·H2O", "space_group": "Pbca", "share_of_atoms": 0.184, "formation_energy_eV_per_atom": -0.675}], "energy_above_that_mixture_meV_per_atom": 193}, "structure": {"cell": {"a": 16.24, "b": 4.989, "c": 8.367, "beta": 98.01}, "sites": [["C", "4e", 0.0248, 0.1978, 0.3999], ["C", "4e", 0.053, 0.711, 0.0505], ["C", "4e", 0.0786, 0.5135, 0.9504], ["C", "4e", 0.1596, 0.549, 0.8881], ["C", "4e", 0.2664, 0.1404, 0.2491], ["C", "4e", 0.3388, 0.4872, 0.8566], ["C", "4e", 0.4401, 0.676, 0.3711], ["H", "4e", 0.043, 0.1503, 0.819], ["H", "4e", 0.0948, 0.6249, 0.5881], ["H", "4e", 0.176, 0.142, 0.8552], ["H", "4e", 0.2519, 0.4808, 0.6401], ["H", "4e", 0.2853, 0.3394, 0.2142], ["H", "4e", 0.4161, 0.5846, 0.4736], ["H", "4e", 0.4927, 0.6945, 0.9135], ["H", "4e", 0.4579, 0.5236, 0.2896], ["O", "4e", 0.1911, 0.7255, 0.3817], ["O", "4e", 0.3619, 0.0761, 0.4953], ["O", "4e", 0.3746, 0.675, 0.7767], ["N", "4e", 0.1941, 0.1686, 0.3309]], "relaxed_in": "r²SCAN+rVV10", "before_relaxation": {"source": "a measured one from the Crystallography Open Database", "space_group": "P2_1/c", "cell": {"a": 16.79, "b": 4.977, "c": 8.989, "beta": 90.9}, "sites": [["C", "4e", 0.0284, 0.1703, 0.3878], ["C", "4e", 0.0465, 0.7101, 0.0486], ["C", "4e", 0.0755, 0.5418, 0.9373], ["C", "4e", 0.1556, 0.6035, 0.8698], ["C", "4e", 0.2719, 0.047, 0.2378], ["C", "4e", 0.3329, 0.5405, 0.8477], ["C", "4e", 0.4437, 0.6853, 0.3864], ["H", "4e", 0.0462, 0.2156, 0.8134], ["H", "4e", 0.0778, 0.6469, 0.5814], ["H", "4e", 0.1767, 0.2391, 0.8075], ["H", "4e", 0.265, 0.5917, 0.6629], ["H", "4e", 0.2902, 0.2084, 0.1885], ["H", "4e", 0.4166, 0.5868, 0.4622], ["H", "4e", 0.4757, 0.6764, 0.9317], ["H", "4e", 0.4773, 0.5654, 0.3319], ["O", "4e", 0.1814, 0.6651, 0.3649], ["O", "4e", 0.333, 0.0213, 0.4747], ["O", "4e", 0.3869, 0.6964, 0.7879], ["N", "4e", 0.1959, 0.1007, 0.3068]]}}, "measured": ["Measured at an unlisted temperature: a = 16.790 Å, b = 4.977 Å, c = 8.989 Å and β = 90.90° (Armelin et al., Acta Crystallographica C, 2001; COD 2011752). The relaxed volume is 10.6% smaller. In the measured cell, the relaxed fractional coordinates put the farthest atom 0.70 Å from its measured place. One C atom's nearest C in the measured crystal lies at 1.48 Å, and in the relaxed one those two lie 1.52 Å apart. Either the calculation or the measurement may be at fault, since published coordinates are often much less sure than the cell."], "notes_on_the_results": {"notes": ["DFT reaches this structure both by itself and after a learned potential has taken the relaxation's first steps. No distortion of lower symmetry was looked for, except any that an order of spins or orbitals brings, so the crystal may be unstable against one.", "The crystal's relaxation moved far from the starting structure.", "Its volume ends 11% smaller and its cell's c ends 7% shorter than in the measured structure from which it began. The calculation leaves out thermal and zero-point expansion.", "The strongest bonds, judged by their lengths, form separate C₁₄H₁₆O₆N₂ groups, and the shortest contact between those is H–O at 1.86 Å. Between atoms other than H it is O–N at 2.81 Å.", "No moments survive from a start with parallel spins.", "The band gap is indirect, from Γ to a point near k = (0.5, 0.36, 0). The least direct gap lies at a point near k = (0, 0.3, 0). Here k is in the reciprocal axes of the conventional cell."]}, "run_times": {"relaxation_and_ground_state": ["The learned potential PET-MAD, first guess at the structure, which DFT may not use (76 atoms): 34 s on 4 vCPUs (AMD EPYC).", "r²SCAN+rVV10 single point, 2 runs (76 atoms, 12 k-points, spin-polarised): 17 s each on 16 vCPUs (Intel Xeon).", "r²SCAN+rVV10 relaxation, 5 runs (76 atoms): from 14 s (18 k-points, 2 steps) to 67 s (12 k-points, 20 steps) on 16 vCPUs (Intel Xeon), summing to 2.9 min.", "r²SCAN+rVV10 single point with band energies, 2 runs (76 atoms, 18 k-points): 19 s (bands at 14 k-points) and 23 s (bands at 45 k-points) on 16 vCPUs (Intel Xeon).", "Together these used 69 vCPU-minutes."]}}